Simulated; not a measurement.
{"formula": "MoRh4Pt2", "space_group": "P1", "property": "orbital make-up of the electronic states", "method": {"name": "r²SCAN, with Löwdin's projections of the states", "program": "our DFT code", "known_error": "In our tests on 61 crystals, our DFT code and VASP agreed within 0.05 eV on a centre and 1 point on a share nine times in ten, but another choice of orbitals often changes a share by 10 to 60% of itself, and typically moves a centre by 0.1 eV, or by 0.3 for an early metal's d and 0.7 for a metal's p."}, "notes": ["Our DFT code projects the states on free atoms' orbitals, made orthogonal by Löwdin's method, and our own script averages over energy, so counts and shares are approximate.", "A shell's centre is the mean energy of the middle 80% of its filled states, over all its element's atoms, and its marks are the means around their 10% and 90% points. Its count includes its share of the bonds, so a formally empty shell has one too.", "Energies are from the Fermi level, and states are counted down to −12 eV, or −17 for Mo 4d. A shell may have gaps between its marks, so its centre is a mean and needn't be a level. Weight in a distant band can pull a mark far out, and the centre too.", "Densities of states are of both spins, and are converged to about 5%, except beside narrow peaks and in dips. Those at the Fermi level are averaged over about 0.1 eV, so beside a steep edge they take in its tail.", "The rest of the states lies in shells that aren't named, such as most elements' outer s, or in no orbital, as between the atoms. Most metals' empty p shells aren't projected on, so their neighbours' counts and shares take in part of that weight.", "These states are calculated without spin–orbit coupling, which would split Pt 5d."], "values": {"filled_shells": {"Mo 4d": {"electrons_per_atom": 5.0, "centre_eV": -3.39, "lower_mark_eV": -6.1, "upper_mark_eV": -0.7}, "Rh 4d": {"electrons_per_atom": 8.2, "centre_eV": -3.0, "lower_mark_eV": -5.6, "upper_mark_eV": -0.7}, "Pt 5d": {"electrons_per_atom": 8.8, "centre_eV": -4.06, "lower_mark_eV": -6.1, "upper_mark_eV": -1.3}}, "states_at_the_fermi_level_per_eV_per_atom": 0.84, "mean_states_per_eV_per_atom_in_ranges_from_the_fermi_level": {"−1.5 to 0 eV": 1.08, "−0.3 to 0 eV": 0.86, "0 to 0.3 eV": 0.98, "0 to 1.5 eV": 0.96}, "shares_at_the_fermi_level_percent": {"Rh 4d": 63, "Pt 5d": 19, "Mo 4d": 12, "the rest": 7}, "states_at_the_fermi_level_per_eV_per_atom_of_its_element": {"Mo 4d": 0.68, "Rh 4d": 0.93, "Pt 5d": 0.55}}, "structure": {"cell": {"a": 5.451, "b": 6.093, "c": 7.223, "alpha": 65.11, "beta": 67.87, "gamma": 77.09}, "sites": [["Mo", "1a", 0, 0, 0], ["Mo", "1a", 0.3571, 0.702, 0.4432], ["Rh", "1a", 0.1401, 0.2852, 0.5866], ["Rh", "1a", 0.2224, 0.4104, 0.8624], ["Rh", "1a", 0.2914, 0.5678, 0.1479], ["Rh", "1a", 0.4944, 0.9924, 0.0184], ["Rh", "1a", 0.5753, 0.1209, 0.2971], ["Rh", "1a", 0.6424, 0.2874, 0.576], ["Rh", "1a", 0.715, 0.4072, 0.8782], ["Rh", "1a", 0.9339, 0.8404, 0.7301], ["Pt", "1a", 0.0727, 0.1305, 0.3024], ["Pt", "1a", 0.4305, 0.8579, 0.7225], ["Pt", "1a", 0.7849, 0.5725, 0.1482], ["Pt", "1a", 0.8663, 0.701, 0.4346]], "relaxed_in": "r²SCAN", "starting_structure": "a calculated one from the Alexandria database"}, "ground_state": {"method": "r²SCAN", "program": "our DFT code", "energy_above_hull_meV_per_atom": 33, "magnetic_order": "none"}, "notes_on_the_results": {"notes": ["Within 1.5 eV of the Fermi level the density of states, per eV and atom and averaged over about 0.1 eV, is highest (1.30) at the lower end of that range. Within 1.5 eV of the Fermi level it is lowest (0.74) at +0.95 eV."]}, "run_times": {"this_property": ["Our DFT code, r²SCAN single point with density of states (14 atoms, 294 k-points, 1,716-point k-mesh for the density of states): 4.8 min on 16 vCPUs (Intel Xeon)."]}}